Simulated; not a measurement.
{"material": "amorphous SiO₂/largely crystalline HfO₂ with an oxide layer of Na", "family": "dipole layers between amorphous silica and largely crystalline hafnia", "design": {"dopant": "Na", "codopant": null, "share": 50}, "added_cations_1e14_per_cm2": {"Na": 7.26}, "method": "Learned potentials made this structure. NEP89 quenched the two films, and PET-MAD relaxed them, and then, with every mass set to 25 u, melted the middle of the stack at 5000 K, held it at 3200 K for 4.5 ps, cooled it to 1400 K in 9 ps and then to 100 K, and relaxed it. r²SCAN at 500 eV (PAW, Γ point, dipole correction) then relaxed it for up to 12 steps, towards 0.12 eV/Å. Atoms tagged 0 stayed where the potentials put them, and those tagged 2 moved as one body. The undoped stacks' and crystalline oxides' values were calculated beforehand in the DFT code, with the same PAW files. A threshold shift is the vacuum step of a blank, which is the same stack with a layer of HfO₂, less this stack's.", "check_against_measurements": "This method missed its check: for six elements, differences between mean shifts were 0.32 V off, where 0.25 was allowed and predicting no change gives 0.44. That supports a large change's direction, and not its size. The other quantities are unchecked. No measured shift was compared for Na.", "limits": "There is no silicon channel, gate metal or fixed charge, and the layer was put at the interface by hand. The potentials have no explicit long-range electrostatics. PET-MAD's energies favour large dipoles more than r²SCAN's do, so it probably exaggerates differences between layers. The slab's free faces can set its gap. The melt's height is fixed by an assumed volume for each oxide, which the added thickness mostly repeats.", "note": "This is one small glass. Its step scatters from glass to glass by 0.6 to 1.2 V, depending on the layer, so only the mean of many is a prediction. A state's shares are as the DFT code divides it among the atoms, and another division would give other shares.", "zero_of_the_shifts": "The blank only adds HfO₂ to HfO₂, which should shift nothing, yet its vacuum step lies 0.26 ± 0.05 V from that of the stack with no layer, for an unknown cause. So the zero of these shifts is unsure by about that much, and those from the blank were mostly more negative than the measured ones.", "threshold_shift_of_all_cells_V": {"mean": -1.595, "standard_error": 0.097, "cells": 127, "mean_from_the_stack_with_no_layer": -1.33}, "r2SCAN": {"vacuum_step_hafnia_less_silica_eV": -0.213, "slab_gap_eV": 3.634, "highest_filled_state_shares": {"Si": 0.0, "O": 0.94, "Hf": 0.04, "Na": 0.02}, "lowest_empty_state_shares": {"Si": 0.04, "O": 0.46, "Hf": 0.25, "Na": 0.25}, "threshold_shift_V": -1.565, "largest_force_left_eV_per_angstrom": 0.077, "dopants": {"Na": {"effective_coordination_number": 3.63, "oxygen_bond_angstrom": 2.31, "share_of_its_oxygens_on_Si": 0.36, "share_of_its_oxygens_on_Hf": 0.73}}, "Si_O_Si_bridges": 46, "oxygens_on_one_Si": 4, "O_O_bonds": 0}, "structure_from_the_learned_potentials": {"cell_angstrom": [10.5, 10.5, 28.0], "elements": "Si O O Si O O O O O O O O O O Si O O O O Si O Si O Si O O O Si O O Si O Si Si O O O O O Si O O Si Si Si Si Si O O O O O O Si Si O O O Si Si Si Si O O O O O O Si Si O O O O O Hf O O Hf Hf O O O Hf Hf O Hf O Hf O O Hf O O O O O O O O O O Hf Hf O Hf O Hf Hf Hf O O Hf O O O O O O O O Hf O O O O O O Hf O O Hf O Hf Hf O Hf O Hf Hf Hf O O O Na Na Na Na Na Na O Na O O O Na", "tags": "011000001100101101111111010100100110011011101011111001101100001100000110122221121212221222111222221221211121111121112211121121211222111122212122111111111111", "positions_angstrom": [[5.218, 5.362, 7.888], [1.46, 6.483, 11.634], [8.084, 3.94, 9.178], [4.324, 3.213, 5.999], [1.137, 1.319, 5.814], [6.629, 0.207, 6.017], [0.399, 10.289, 7.969], [4.559, 6.758, 7.329], [4.434, 2.124, 11.829], [2.34, 0.704, 12.576], [2.836, 3.386, 5.357], [2.194, 7.564, 6.545], [0.856, 8.145, 9.802], [7.838, 1.337, 8.134], [1.621, 3.207, 9.27], [2.27, 4.536, 9.991], [4.456, 1.588, 6.128], [9.143, 9.402, 9.777], [5.577, 8.726, 9.944], [8.759, 1.668, 12.057], [5.21, 5.338, 9.498], [4.494, 9.732, 9.288], [3.763, 10.49, 10.483], [5.954, 2.539, 11.475], [0.028, 6.51, 5.396], [9.195, 0.104, 12.333], [10.154, 7.907, 7.55], [0.177, 7.066, 10.841], [5.563, 3.87, 5.123], [4.366, 4.037, 7.421], [10.468, 4.012, 13.519], [4.326, 9.26, 6.176], [7.028, 4.199, 5.824], [9.498, 4.731, 8.984], [9.838, 8.017, 11.872], [3.38, 8.829, 8.541], [7.637, 2.713, 6.033], [4.925, 8.64, 12.576], [5.708, 0.366, 14.535], [1.472, 2.885, 6.093], [3.801, 5.404, 11.858], [7.39, 8.943, 11.779], [5.974, 8.259, 11.437], [0.607, 7.782, 6.226], [2.237, 5.049, 11.539], [0.201, 0.11, 6.347], [8.908, 9.271, 11.399], [6.045, 4.125, 11.766], [9.713, 2.656, 12.871], [7.151, 1.914, 12.434], [6.161, 6.656, 11.494], [1.792, 2.91, 7.685], [9.182, 0.542, 6.036], [5.269, 5.386, 11.112], [7.801, 2.348, 9.363], [9.522, 5.233, 7.446], [6.29, 2.211, 9.945], [2.192, 2.011, 10.189], [10.381, 8.952, 8.782], [7.81, 1.194, 6.532], [5.103, 0.162, 6.569], [3.623, 8.076, 7.115], [0.044, 3.555, 9.351], [8.846, 1.798, 10.462], [5.194, 0.178, 8.177], [0.514, 9.245, 5.512], [6.644, 5.122, 7.12], [0.252, 3.848, 5.62], [9.777, 5.136, 5.859], [3.106, 1.224, 11.315], [1.493, 4.085, 12.638], [8.309, 4.967, 5.137], [2.009, 4.764, 17.07], [5.476, 8.455, 21.053], [5.478, 5.736, 20.868], [1.98, 6.991, 22.45], [1.979, 5.737, 20.868], [5.585, 4.239, 17.264], [9.088, 6.148, 18.716], [5.474, 1.735, 22.442], [7.228, 9.729, 19.198], [3.724, 0.442, 22.806], [3.735, 7.086, 19.001], [7.225, 9.573, 21.338], [0.227, 4.328, 21.356], [1.974, 3.21, 21.06], [3.655, 8.424, 17.36], [7.223, 2.883, 22.876], [8.973, 1.735, 22.444], [8.976, 3.214, 21.063], [0.209, 10.315, 19.075], [3.543, 3.387, 17.372], [1.616, 2.292, 17.723], [7.225, 8.137, 22.872], [1.97, 0.487, 20.855], [8.98, 5.742, 20.874], [8.973, 0.488, 20.855], [1.978, 8.457, 21.052], [8.934, 7.345, 17.102], [0.224, 2.882, 22.877], [5.474, 0.484, 20.854], [5.414, 7.173, 17.109], [3.726, 4.325, 21.348], [2.091, 0.588, 18.677], [6.964, 1.721, 18.486], [5.412, 5.932, 18.71], [3.728, 8.139, 22.871], [1.914, 6.093, 18.733], [7.428, 3.487, 17.689], [0.229, 3.645, 17.118], [5.442, 9.759, 17.112], [7.19, 7.017, 18.929], [5.477, 6.989, 22.451], [0.198, 4.575, 19.036], [3.723, 4.56, 19.176], [3.999, 1.696, 18.38], [7.223, 0.441, 22.811], [3.73, 5.694, 22.823], [3.709, 2.835, 15.539], [8.584, 10.003, 17.013], [3.722, 9.761, 19.224], [3.727, 9.574, 21.334], [9.27, 2.26, 17.606], [9.705, 5.358, 13.42], [7.227, 5.694, 22.828], [8.904, 4.74, 17.036], [8.977, 8.46, 21.06], [0.243, 7.154, 19.114], [8.84, 0.544, 18.619], [5.477, 3.21, 21.057], [0.234, 5.695, 22.832], [1.973, 1.735, 22.443], [7.329, 4.534, 19.268], [5.47, 0.378, 18.752], [5.451, 9.006, 14.525], [7.158, 8.303, 15.21], [0.228, 9.576, 21.336], [0.222, 0.441, 22.812], [8.979, 6.992, 22.457], [7.236, 8.375, 17.31], [7.226, 4.328, 21.354], [2.299, 10.02, 17.088], [3.724, 2.883, 22.872], [0.231, 8.138, 22.87], [2.131, 2.328, 14.07], [8.098, 10.486, 14.886], [2.646, 8.96, 12.389], [8.68, 6.521, 14.983], [3.695, 0.578, 15.685], [5.395, 2.505, 14.226], [3.718, 8.46, 15.259], [0.243, 8.701, 17.294], [0.382, 3.521, 15.031], [2.025, 7.318, 17.121], [9.778, 5.977, 10.02], [2.529, 6.197, 15.292]]}, "structure_after_r2SCAN": {"cell_angstrom": [10.5, 10.5, 28.0], "elements": "Si O O Si O O O O O O O O O O Si O O O O Si O Si O Si O O O Si O O Si O Si Si O O O O O Si O O Si Si Si Si Si O O O O O O Si Si O O O Si Si Si Si O O O O O O Si Si O O O O O Hf O O Hf Hf O O O Hf Hf O Hf O Hf O O Hf O O O O O O O O O O Hf Hf O Hf O Hf Hf Hf O O Hf O O O O O O O O Hf O O O O O O Hf O O Hf O Hf Hf O Hf O Hf Hf Hf O O O Na Na Na Na Na Na O Na O O O Na", "tags": "011000001100101101111111010100100110011011101011111001101100001100000110122221121212221222111222221221211121111121112211121121211222111122212122111111111111", "positions_angstrom": [[5.218, 5.362, 7.888], [1.481, 6.474, 11.588], [8.083, 3.945, 9.167], [4.324, 3.213, 5.999], [1.137, 1.319, 5.814], [6.629, 0.207, 6.017], [0.399, 10.289, 7.969], [4.559, 6.758, 7.329], [4.42, 2.124, 11.816], [2.335, 0.649, 12.549], [2.836, 3.386, 5.357], [2.194, 7.564, 6.545], [0.857, 8.148, 9.791], [7.838, 1.337, 8.134], [1.625, 3.196, 9.27], [2.305, 4.537, 9.926], [4.456, 1.588, 6.128], [9.131, 9.392, 9.754], [5.593, 8.691, 9.904], [8.753, 1.66, 12.008], [5.237, 5.33, 9.49], [4.508, 9.716, 9.284], [3.814, 10.509, 10.463], [5.938, 2.533, 11.465], [0.028, 6.51, 5.396], [9.197, 0.101, 12.297], [10.154, 7.907, 7.55], [0.184, 7.066, 10.834], [5.563, 3.87, 5.123], [4.366, 4.037, 7.421], [10.467, 4.033, 13.365], [4.326, 9.26, 6.176], [7.028, 4.199, 5.824], [9.5, 4.733, 8.988], [9.847, 8.024, 11.86], [3.38, 8.829, 8.541], [7.637, 2.713, 6.033], [4.914, 8.639, 12.522], [5.729, 0.338, 14.411], [1.472, 2.885, 6.093], [3.815, 5.402, 11.813], [7.39, 8.951, 11.744], [5.978, 8.25, 11.412], [0.607, 7.782, 6.226], [2.261, 5.049, 11.473], [0.201, 0.11, 6.347], [8.908, 9.261, 11.376], [6.051, 4.117, 11.762], [9.725, 2.654, 12.774], [7.153, 1.904, 12.398], [6.192, 6.649, 11.481], [1.792, 2.91, 7.685], [9.182, 0.542, 6.036], [5.294, 5.384, 11.104], [7.783, 2.357, 9.352], [9.522, 5.233, 7.446], [6.271, 2.23, 9.927], [2.187, 1.999, 10.19], [10.381, 8.952, 8.782], [7.81, 1.194, 6.532], [5.103, 0.162, 6.569], [3.623, 8.076, 7.115], [0.05, 3.562, 9.356], [8.838, 1.782, 10.418], [5.194, 0.178, 8.177], [0.514, 9.245, 5.512], [6.644, 5.122, 7.12], [0.252, 3.848, 5.62], [9.777, 5.136, 5.859], [3.111, 1.196, 11.305], [1.504, 4.068, 12.539], [8.309, 4.967, 5.137], [1.927, 4.643, 16.893], [5.401, 8.302, 20.826], [5.403, 5.583, 20.642], [1.905, 6.838, 22.223], [1.904, 5.584, 20.642], [5.511, 4.097, 17.033], [9.004, 5.995, 18.512], [5.399, 1.582, 22.215], [7.145, 9.576, 18.955], [3.65, 0.289, 22.58], [3.663, 6.95, 18.775], [7.15, 9.42, 21.112], [0.152, 4.175, 21.129], [1.899, 3.058, 20.833], [3.557, 8.293, 17.14], [7.148, 2.73, 22.649], [8.898, 1.582, 22.217], [8.901, 3.061, 20.836], [0.132, 10.183, 18.844], [3.444, 3.255, 17.18], [1.532, 2.16, 17.515], [7.15, 7.984, 22.645], [1.895, 0.334, 20.628], [8.905, 5.589, 20.648], [8.898, 0.336, 20.628], [1.903, 8.304, 20.825], [8.865, 7.209, 16.903], [0.149, 2.729, 22.651], [5.4, 0.332, 20.627], [5.334, 7.047, 16.87], [3.651, 4.172, 21.122], [2.011, 0.451, 18.456], [6.882, 1.578, 18.28], [5.332, 5.789, 18.478], [3.653, 7.986, 22.644], [1.841, 5.965, 18.527], [7.34, 3.336, 17.463], [0.14, 3.52, 16.952], [5.358, 9.629, 16.84], [7.102, 6.869, 18.716], [5.402, 6.836, 22.224], [0.109, 4.427, 18.837], [3.662, 4.42, 18.96], [3.927, 1.538, 18.125], [7.148, 0.288, 22.584], [3.655, 5.541, 22.596], [3.598, 2.744, 15.345], [8.524, 9.868, 16.797], [3.65, 9.61, 18.985], [3.652, 9.421, 21.108], [9.184, 2.116, 17.369], [9.716, 5.379, 13.179], [7.152, 5.541, 22.602], [8.814, 4.607, 16.835], [8.902, 8.307, 20.834], [0.163, 7.003, 18.899], [8.762, 0.409, 18.395], [5.402, 3.057, 20.83], [0.159, 5.542, 22.605], [1.898, 1.582, 22.216], [7.252, 4.377, 19.04], [5.394, 0.23, 18.526], [5.414, 8.983, 14.492], [7.122, 8.188, 15.018], [0.153, 9.423, 21.11], [0.147, 0.288, 22.585], [8.904, 6.839, 22.23], [7.187, 8.233, 17.119], [7.151, 4.175, 21.127], [2.217, 9.904, 16.862], [3.649, 2.73, 22.645], [0.156, 7.985, 22.644], [1.964, 2.233, 14.0], [8.085, 10.351, 14.674], [2.644, 8.929, 12.795], [8.584, 6.392, 14.784], [3.627, 0.509, 15.504], [5.414, 2.488, 14.235], [3.592, 8.392, 15.024], [0.167, 8.562, 17.094], [0.332, 3.563, 14.881], [1.942, 7.192, 16.902], [9.776, 5.993, 9.997], [2.407, 6.063, 15.074]]}, "run_times": ["melt and quench of 2 cells with the learned potential PET-MAD, 64 runs (156 atoms): 2,113 to 5,849 s each on 4 vCPUs (AMD EPYC, Intel Xeon).", "r²SCAN relaxation, 127 runs (156 atoms): 108 to 734 s each on 16 vCPUs (AMD EPYC, Intel Xeon).", "HSE06 single point, 4 runs (156 atoms): 373 to 751 s each on 16 vCPUs (AMD EPYC, Intel Xeon)."]}